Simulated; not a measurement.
{"formula": "Sm3NbO4S3", "space_group": "Pna2_1", "property": "relaxed structure and formation energy", "method": {"name": "r²SCAN", "program": "our DFT code", "known_error": "On compounds of trivalent lanthanides with 4f in the core in our tests, it missed measured volumes by 1.5% and five formation enthalpies by 0.1 eV per atom on average. Its competing phases and elements may have used any of our builds. Put on one zero, their energies agreed within 0.13 meV per atom in nine of ten, but about one magnetic run in fifty ended in another state."}, "notes": ["A learned potential took the relaxation's first steps, and DFT finished it. No distortion of lower symmetry was looked for, except any that an order of spins or orbitals brings, so the crystal may be unstable against one.", "The hull is built from a list of measured and predicted phases of these elements, in the same method. Most of those were relaxed by a learned potential and then loosely by DFT, which in a few left the potential's cell as it was.", "A label such as Sm1 counts that element's sites, in the structure's order.", "Our list of phases has no other structure of this formula, so none was compared.", "Sm is calculated as trivalent, with its 4f electrons held in the core, so their moment and levels are left out. Its PAW file is pslibrary's, regenerated with an added f projector that was set by agreement with VASP.", "Holding 4f in the core leaves false steps in formation energy from one lanthanide to the next. In our tests against measurement, and relative to La₂O₃, the sesquioxides in plain r²SCAN are bound too weakly by 0.4 eV for each Pr, 0.25 for Nd and 0.1 for Sm, and too strongly by up to 0.1 for Tb to Er and 0.2 for Tm. Gd's and Lu's, with 4f in the valence, are 0.15 and 0.2 too weak on that scale. The steps are smaller in alloys. The energy above the hull mostly cancels these steps. A frozen 4f shell overstates the lanthanides' contraction. In our r²SCAN tests against measured cells, insulators' volumes were typically 2% too large with Pr or Nd and 1 to 2% too small with Dy to Tm, against 0.5% too large with Y, La or Lu. Sm's empty 4f level may really lie below the conduction band, and narrow the gap.", "The gap in r²SCAN is usually too narrow, unless a real 4f level lies inside it."], "structure": {"cell": {"a": 6.704, "b": 14.314, "c": 7.672}, "sites": [["Sm", "4a", 0.2178, 0.1555, 0], ["Sm", "4a", 0.2226, 0.9174, 0.2436], ["Sm", "4a", 0.2284, 0.1663, 0.4886], ["Nb", "4a", 0.1774, 0.9273, 0.7569], ["O", "4a", 0.1172, 0.8656, 0.9705], ["O", "4a", 0.1236, 0.8876, 0.5252], ["O", "4a", 0.1328, 0.0725, 0.2552], ["O", "4a", 0.1419, 0.0613, 0.7376], ["S", "4a", -0.0014, 0.7283, 0.2527], ["S", "4a", 0.0287, 0.4925, 0.4659], ["S", "4a", 0.0497, 0.2979, 0.2347]], "relaxed_in": "r²SCAN", "before_relaxation": {"source": "a measured one from the Crystallography Open Database", "space_group": "Pna2_1", "cell": {"a": 6.689, "b": 14.216, "c": 7.663}, "sites": [["Sm", "4a", 0.2184, 0.1571, 0], ["Sm", "4a", 0.2248, 0.9178, 0.2439], ["Sm", "4a", 0.2284, 0.1666, 0.4883], ["Nb", "4a", 0.1807, 0.9268, 0.7557], ["O", "4a", 0.1195, 0.8657, 0.9703], ["O", "4a", 0.1251, 0.8861, 0.5261], ["O", "4a", 0.1334, 0.0723, 0.2539], ["O", "4a", 0.1444, 0.0611, 0.74], ["S", "4a", 0.0002, 0.7283, 0.2515], ["S", "4a", 0.0262, 0.4933, 0.4683], ["S", "4a", 0.0477, 0.2978, 0.2351]]}}, "values": {"formation_energy_eV_per_atom": -2.982, "energy_above_hull_meV_per_atom": 0, "band_gap_eV": 2.77, "gap_is_direct": true, "least_direct_gap_eV": 2.77, "density_g_per_cm3": 6.35, "volume_Å3_per_atom": 16.73, "magnetic_order_without_4f_moments": "none", "dimensions_of_bonding": 3, "is_polar": true, "nearest_neighbours_Å": {"Nb–O": 1.9, "Sm–O": 2.3, "Nb–S": 2.61, "Sm–S": 2.79}, "neighbours": {"Sm1": "3 O (1 at 2.36, 1 at 2.38 and 1 at 2.48 Å) and 5 S at 2.88 to 2.94 Å", "Sm2": "4 O (2 at 2.30, 1 at 2.33 and 1 at 2.46 Å) and 4 S at 2.79 to 3.10 Å [distorted SmO₄S₄ triangular dodecahedron]", "Sm3": "4 O (3 at 2.33 to 2.50 and 1 at 3.04 Å) and 5 S at 2.87 to 3.04 Å", "Nb": "4 O at 1.90 to 2.08 Å and 3 S (1 at 2.61, 1 at 2.71 and 1 at 3.44 Å) [1 more S at 3.57 Å]", "O1": "1 Nb at 1.91 Å and 3 Sm (1 at 2.33, 1 at 2.37 and 1 at 3.04 Å)", "O2": "1 Nb at 1.90 Å and 2 Sm at 2.30 and 2.38 Å", "O3 and O4": "1 Nb at 1.94 to 2.08 Å and 3 Sm at 2.30 to 2.50 Å", "S1": "6 Sm at 2.79 to 3.10 Å", "S2": "2 Nb at 2.71 and 3.44 Å and 4 Sm at 2.90 to 3.04 Å", "S3": "1 Nb at 2.61 Å and 4 Sm (2 at 2.94, 1 at 2.95 and 1 at 2.96 Å)"}, "shortest_distances_of_other_pairs_Å": {"Sm–Nb": 3.48, "Sm–Sm": 3.7}, "lowest_mixture_of_other_formulas": [{"formula": "SmNbO4", "space_group": "C2/c", "share_of_atoms": 0.545, "formation_energy_eV_per_atom": -3.437, "structure_is_from": "the Materials Project"}, {"formula": "Sm2S3", "space_group": "Pnma", "share_of_atoms": 0.455, "formation_energy_eV_per_atom": -2.403, "structure_is_from": "the Materials Project"}], "energy_above_that_mixture_meV_per_atom": -15}, "measured": ["Measured at an unlisted temperature: a = 6.689 Å, b = 14.216 Å and c = 7.663 Å (Boyer-Candalen et al., Materials Research Bulletin 35, 1593, 2000; COD 1525708). The relaxed volume is 1.0% larger. In the measured cell, the relaxed fractional coordinates put every atom within 0.03 Å of its measured place.", "Measured: volume 16.56 Å³/atom (diffraction)."], "notes_on_the_results": {"notes": ["Through its 3 O and 5 S, Sm1 shares faces with 3 Sm, edges with 5 Sm and 3 Nb, and corners with 5 Sm and 1 Nb. Through its 4 O and 4 S, Sm2 shares faces with 3 Sm, edges with 5 Sm and 4 Nb, and corners with 4 Sm. Through its 4 O and 5 S, Sm3 shares faces with 6 Sm, edges with 2 Sm and 4 Nb, and corners with 5 Sm. Through its 4 O and 3 S, Nb shares edges with 11 Sm, and corners with 1 Sm and 2 Nb.", "The formation energy is relative to rhombohedral Sm, bcc Nb, O₂ molecules and orthorhombic S₈.", "The relaxed crystal is itself among the listed phases, one from the Materials Project, and the Materials Project or the COD lists a sample in its space group.", "No moments survive from a start with parallel spins.", "The band gap is direct, at Γ. The conduction bands are as low at the zone-boundary point k = (0, 0.5, 0.5), to within 0.01 eV. Here k is in the reciprocal axes of the conventional cell."]}, "run_times": {"relaxation_and_ground_state": ["The learned potential PET-OMat, first guess at the structure, which DFT may not use (44 atoms): 10 s on 4 vCPUs (AMD EPYC).", "Our DFT code, r²SCAN single point, 2 runs (44 atoms): 16 s (60 k-points) and 28 s (18 k-points, spin-polarised) on 16 vCPUs (AMD EPYC).", "Our DFT code, r²SCAN relaxation (44 atoms, 18 k-points, 7 steps): 32 s on 16 vCPUs (AMD EPYC).", "Our DFT code, r²SCAN single point with band energies, 3 runs (44 atoms, 18 k-points): from 21 s (bands at 10 k-points) to 35 s (bands at 26 k-points) on 16 vCPUs (AMD EPYC), summing to 91 s.", "Together these used 45 vCPU-minutes."]}}